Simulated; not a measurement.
{"formula": "Li6TeO6", "space_group": "R-3", "property": "Seebeck coefficient against doping and temperature", "of": {"carriers": "electrons"}, "method": {"name": "Boltzmann equation at a constant relaxation time, on r²SCAN's bands with spin–orbit coupling", "program": "The DFT code and BoltzTraP2 26.3.1", "known_error": "In our only tests with gaps over 1 eV in r²SCAN, on three oxides and TiCoSb, whose gaps reach 2.2 eV, it fell short of all 14 measured coefficients, typically by a third."}, "notes": ["BoltzTraP2 interpolated the bands from 263 k-points that symmetry leaves distinct, and misses further points near the edges by about 1 meV.", "Each mass is that of one parabolic band with as many electrons and the same conductivity or Seebeck coefficient.", "The values without an axis are for grains of all orientations side by side.", "While one sign of carrier conducts, the coefficient depends on how the relaxation time changes with energy, and not on its length. The second set of values has scattering in proportion to the density of states, which in doped crystals missed measurements by more, nearly always falling short, and sometimes had the wrong sign.", "The highest power factor is sought among the dopings of 10¹⁷ to 10²¹ per cm³ that give the coefficient the carriers' own sign, and leave the Fermi level within 0.5 eV of the gap.", "Doping only moves the Fermi level in the static crystal's bands, which is crude at 10²¹ per cm³. Phonon drag and polarons are left out, and whether the crystal can be so doped or so heated isn't calculated.", "The remaining notes are on the crystal's structure and ground state.", "The gap in r²SCAN is typically 20 to 30% too narrow, by our tests."], "caution": "Some of these results are doubtful; see the notes after them.", "values": {"net_doping_per_cm3": [1e+18, 1e+19, 1e+20, 1e+21], "seebeck_coefficient_microvolt_per_K": {"300 K": [-428, -235, -81, null], "600 K": [-518, -322, -143, null], "900 K": [-572, -375, -188, null]}, "seebeck_coefficient_with_scattering_by_density_of_states_microvolt_per_K": {"300 K": [-377, -190, -53, null], "600 K": [-468, -273, -102, null], "900 K": [-520, -323, -140, null]}, "seebeck_coefficient_by_axis_microvolt_per_K": {"a": {"300 K": [-428, -235, -82, null], "600 K": [-519, -323, -144, null], "900 K": [-574, -376, -189, null]}, "c": {"300 K": [-427, -234, -80, null], "600 K": [-517, -321, -141, null], "900 K": [-570, -373, -185, null]}}, "conductivity_over_relaxation_time_1e18_per_ohm_m_s": {"300 K": [0.046, 0.46, 4.4, null], "600 K": [0.044, 0.44, 4.3, null], "900 K": [0.042, 0.42, 4.1, null]}, "conductivity_over_relaxation_time_by_axis_1e18_per_ohm_m_s": {"a": {"300 K": [0.044, 0.44, 4.2, null], "600 K": [0.043, 0.43, 4.1, null], "900 K": [0.041, 0.41, 4.0, null]}, "c": {"300 K": [0.049, 0.49, 4.7, null], "600 K": [0.047, 0.47, 4.5, null], "900 K": [0.045, 0.45, 4.3, null]}}, "fermi_level_above_the_conduction_band_bottom_eV": {"300 K": [-0.06, 0.0, 0.12, null], "600 K": [-0.18, -0.06, 0.1, null], "900 K": [-0.32, -0.14, 0.07, null]}, "conductivity_mass_in_electron_masses": {"300 K": [0.61, 0.62, 0.64, null], "600 K": [0.64, 0.64, 0.66, null], "900 K": [0.66, 0.67, 0.68, null]}, "seebeck_mass_in_electron_masses": {"300 K": [0.6, 0.6, 0.61, null], "600 K": [0.61, 0.61, 0.61, null], "900 K": [0.61, 0.61, 0.62, null]}, "highest_power_factor_over_relaxation_time_1e10_W_per_m_K2_s": {"300 K": 3.2, "600 K": 8.7, "900 K": 16}, "doping_at_that_power_factor_per_cm3": {"300 K": 4e+19, "600 K": 1e+20, "900 K": 2e+20}, "seebeck_coefficient_at_that_power_factor_microvolt_per_K": {"300 K": -131, "600 K": -136, "900 K": -137}, "gap_of_these_bands_eV": 3.9}, "structure": {"cell": {"a": 7.889, "c": 6.96}, "sites": [["Li", "18f", 0.0272, 0.2685, 0.6731], ["Te", "3a", 0, 0, 0], ["O", "18f", 0.0642, 0.225, 0.1592]], "relaxed_in": "r²SCAN", "starting_structure": "a measured one from the Crystallography Open Database"}, "ground_state": {"method": "r²SCAN", "program": "dft", "energy_above_hull_meV_per_atom": 0, "magnetic_order": "none"}, "notes_on_the_results": {"notes": ["The bands have a gap of 3.90 eV, against a gap of 3.90 eV without spin–orbit coupling.", "Within 0.3 eV of their bottom, the conduction bands have minima at Γ (one valley).", "A null Seebeck coefficient at one doping is where the Fermi level would lie over 0.5 eV beyond the gap, which wasn't calculated.", "The remaining notes are on the crystal's structure and ground state.", "Learned potentials relaxed some other structures of this formula and put them higher, and DFT didn't calculate them, so one may still be lower."]}, "run_times": {"this_property": ["r²SCAN+SOC single point with band energies, 3 runs (13 atoms, 100 k-points): from 7 s (bands at 26 k-points) to 18 s (bands at 218 k-points) on 16 vCPUs (AMD EPYC), summing to 36 s.", "BoltzTraP2, band interpolation and Boltzmann transport (13 atoms, 8 bands, 263 irreducible k-points): 6 s on 4 vCPUs (AMD EPYC).", "BoltzTraP2, band interpolation and search for valleys (13 atoms, 8 bands, 263 irreducible k-points): 3 s on 4 vCPUs (AMD EPYC).", "Together these used 10 vCPU-minutes."]}}